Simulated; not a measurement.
{"material": "amorphous Ta₆₄Ca₁₆Fe₁₁Au₉", "nominal_atomic_percent": {"Au": 9.0, "Ca": 16.0, "Fe": 11.0, "Ta": 64.0}, "how_its_cells_were_made": "The learned potential PET-OMat-S 1.0 cooled 6 melts of about 100 atoms (starting temperature 2800 to 3200 K) at 31 to 35 K/ps, with its pressure corrected to DFT's, to 45% of their starting temperature, and then to 300 K in a few ps. VASP, in r²SCAN at one k-point, with collinear spin from a ferromagnetic start, then relaxed each glass's atoms and volume at 0 K. So fast a quench leaves more disorder than a real glass has, and the composition may really crystallise or unmix.", "caution": "Some of these results are doubtful; see the notes after them.", "cell": "Number 6 of 6. One cell's values scatter about the glass's.", "atoms_in_the_cell": {"Au": 9, "Ca": 16, "Fe": 11, "Ta": 65}, "structure": {"method": "A learned potential's quench, relaxed in r²SCAN by VASP.", "cubic_cell_side_angstrom": 12.665, "positions_angstrom": {"Au": [[7.46, 0.42, 10.12], [10.54, 10.07, 1.01], [10.24, 12.18, 9.32], [6.88, 5.31, 11.47], [5.91, 4.06, 1.65], [2.11, 6.0, 12.61], [7.83, 11.09, 1.85], [10.54, 6.47, 2.26], [10.69, 1.87, 2.0]], "Ca": [[1.07, 6.32, 9.84], [8.06, 10.29, 11.29], [11.38, 4.95, 8.38], [12.28, 4.54, 0.52], [9.81, 2.53, 10.36], [4.0, 5.04, 10.55], [4.94, 6.8, 0.54], [9.32, 6.46, 10.51], [5.6, 11.99, 0.09], [12.05, 7.85, 12.51], [7.4, 1.3, 2.45], [10.34, 9.27, 8.92], [8.83, 4.27, 0.77], [9.85, 12.64, 12.51], [5.86, 2.5, 11.82], [8.17, 7.91, 1.09]], "Fe": [[9.64, 4.79, 5.43], [4.51, 0.67, 4.93], [4.9, 7.25, 8.61], [2.12, 0.93, 8.81], [3.68, 2.58, 9.45], [6.15, 0.2, 7.29], [7.14, 8.61, 8.24], [9.93, 12.41, 3.53], [4.39, 9.45, 1.71], [3.94, 12.34, 7.05], [4.86, 9.39, 11.83]], "Ta": [[2.07, 0.16, 3.86], [0.16, 0.05, 10.18], [6.82, 5.56, 8.66], [2.38, 7.36, 2.37], [3.51, 6.01, 4.8], [8.85, 6.76, 7.03], [3.95, 1.82, 2.47], [7.61, 11.93, 4.99], [4.79, 0.35, 9.44], [0.39, 11.1, 12.57], [1.32, 8.1, 4.87], [12.57, 11.44, 7.56], [3.24, 8.45, 10.05], [3.03, 11.16, 11.05], [10.14, 11.68, 6.18], [4.1, 8.71, 4.18], [0.68, 8.75, 7.53], [2.72, 1.09, 11.36], [2.58, 10.65, 5.59], [2.35, 3.27, 5.03], [6.26, 7.87, 10.44], [7.89, 4.18, 3.76], [6.88, 2.0, 5.63], [10.79, 4.1, 3.47], [2.51, 10.9, 8.38], [3.33, 8.18, 6.98], [7.77, 11.16, 8.01], [0.64, 9.86, 10.2], [4.08, 5.0, 7.39], [12.54, 10.82, 4.69], [12.26, 3.61, 5.72], [4.14, 2.18, 7.0], [1.9, 10.13, 2.74], [2.45, 3.08, 0.27], [9.51, 1.87, 5.03], [8.73, 1.02, 7.58], [5.03, 3.52, 4.28], [1.39, 5.81, 6.58], [11.48, 6.37, 5.41], [6.71, 9.28, 3.64], [11.75, 1.59, 7.69], [11.01, 8.93, 5.87], [1.52, 3.32, 7.92], [4.63, 11.43, 3.26], [5.19, 10.19, 9.07], [1.56, 0.78, 6.45], [6.03, 7.53, 6.08], [12.38, 12.17, 2.28], [8.53, 7.05, 4.31], [0.73, 5.41, 3.67], [0.72, 2.88, 10.54], [5.9, 6.42, 3.48], [9.64, 9.94, 3.64], [6.37, 2.83, 8.46], [2.54, 12.5, 1.18], [3.06, 4.56, 2.38], [8.28, 9.35, 6.04], [2.41, 9.09, 0.09], [5.45, 10.38, 6.16], [12.11, 8.52, 2.97], [8.75, 3.7, 7.35], [0.95, 2.45, 2.68], [6.56, 4.88, 5.96], [12.01, 0.97, 4.75], [0.12, 1.38, 0.08]]}}, "density": {"method": "The volume that VASP's r²SCAN gave after the learned potential's quench.", "known_error": "Against 31 measured amorphous metals it was 3% high on average, and its root-mean-square error in a change was 9%.", "g_per_cm3": 12.1}, "notes_on_the_results": {"caution": ["Some or all of this alloy's cells have partly unmixed, into domains about as wide as a cell. So the values can depend on the cell's size, and needn't be a uniform glass's."]}}